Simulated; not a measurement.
{"formula": "MgAl2C2", "space_group": "P-3m1", "property": "quasiparticle band gap", "method": {"name": "G₀W₀ from r²SCAN, without phonons or spin–orbit coupling", "program": "dft", "known_error": "In our tests on 44 semiconductors without heavy atoms, none an oxide, G₀W₀ from r²SCAN missed the measured band gap by 0.15 eV on average, and was more often too wide."}, "notes": ["The DFT code gives the quasiparticle levels, and our own scripts extrapolate them in plane waves and k-points and interpolate them onto a denser mesh of k-points.", "Coordinates of k are in the reciprocal axes of the conventional cell."], "values": {"band_gap_eV": 2.79, "gap_type": "indirect", "valence_top_at": "near k = (0.09, 0.08, 0)", "conduction_bottom_at": "near k = (0, 0.48, 0.33)", "least_direct_gap_eV": 4.1, "least_direct_gap_at": "near k = (0.02, 0.4, 0.31)", "numerical_error_eV": 0.07, "quasiparticle_weight_at_valence_top": 0.78, "quasiparticle_weight_at_conduction_bottom": 0.81, "gap_between_the_same_states_in_r²SCAN_eV": 2.12, "gap_between_the_same_states_with_bare_exchange_eV": 7.9}, "structure": {"cell": {"a": 3.373, "c": 5.785}, "sites": [["Mg", "1a", 0, 0, 0], ["Al", "2d", "1/3", "2/3", 0.3506], ["C", "2d", "1/3", "2/3", 0.7296]], "relaxed_in": "r²SCAN", "starting_structure": "a measured one from the Crystallography Open Database"}, "ground_state": {"method": "r²SCAN", "program": "dft", "energy_above_hull_meV_per_atom": 0, "band_gap_eV": 2.12, "magnetic_order": "none"}, "notes_on_the_results": {"notes": ["On 144 k-points, with the screening and the empty bands cut off at 100 eV, G₀W₀'s gap is an unconverged 2.51 eV. Extrapolating the mesh, from 72 and 144 points, changes that by +0.02 eV. Extrapolating the basis, by runs with harder PAW files and cutoffs of up to 400 eV on a coarser mesh, and by a remainder that is fitted to higher cutoffs in small cells, changes it by +0.26 eV. An edge lies between the mesh's points, where the correction is interpolated. The numerical error is about ±0.07 eV, mostly from the basis."]}, "run_times": {"this_property": ["G₀W₀@r²SCAN quasiparticle energies with their ground state, 6 runs (5 atoms): from 5 s (9 k-points, 141 bands, 100 eV screening cutoff) to 16 s (9 k-points, 1,055 bands, 400 eV screening cutoff) on 4 vCPUs (AMD EPYC), summing to 62 s.", "r²SCAN single point with band energies (5 atoms, 196 k-points, bands at 26 k-points): 5 s on 4 vCPUs (AMD EPYC).", "Together these used 4.5 vCPU-minutes."]}}